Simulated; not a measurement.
{"formula": "Ta3SeBr4Cl3", "space_group": "P3m1", "property": "effective masses", "method": {"name": "r²SCAN+rVV10 without spin–orbit coupling or phonons, as the bare bands' conductivity masses, averaged over each edge's carriers at 300 K", "program": "The DFT code and BoltzTraP2 26.3.1", "known_error": "We have no test on bands as narrow as its holes', whose masses depend strongly on the functional, and whose real carriers often hop as small polarons, while in our tests the electrons' masses of 12 semiconductors were 8% off HSE06's."}, "notes": ["A carrier's mass is the harmonic mean over directions.", "The distance to the next band is the least at one k-point, among the states within 0.1 eV of the edge."], "caution": "The crystal's structure or ground state is in some doubt; see the notes after the results.", "structure": {"cell": {"a": 7.012, "c": 6.322}, "sites": [["Ta", "3d", 0.1346, 0.8654, 0], ["Se", "1a", 0, 0, 0.3021], ["Br", "1b", "1/3", "2/3", 0.7701], ["Br", "3d", 0.502, 0.498, 0.225], ["Cl", "3d", 0.8349, 0.1651, 0.754]], "relaxed_in": "r²SCAN+rVV10", "starting_structure": "a calculated one, made by putting other elements into a structure from the Materials Project or the Crystallography Open Database and relaxing it with the learned potential PET-OMat"}, "values": {"electron_mass_mₑ": 2.9, "electron_masses_by_direction_mₑ": {"in the ab plane": 5.4, "along c": 1.5}, "electron_density_of_states_mass_mₑ": 5.1, "effective_density_of_conduction_states_at_300_K_per_cm3": 2.9e+20, "conduction_bottom_at": "M", "distance_to_the_next_conduction_band_eV": 0.96, "hole_mass_mₑ": 8.0, "hole_masses_by_direction_mₑ": {"in the ab plane": 7.3, "along c": 9.8}, "hole_density_of_states_mass_mₑ": 11, "effective_density_of_valence_states_at_300_K_per_cm3": 8.6e+20, "valence_top_at": "M", "distance_to_the_next_valence_band_eV": 0.01}, "ground_state": {"method": "r²SCAN+rVV10", "program": "dft", "energy_above_hull_meV_per_atom": 0, "magnetic_order": "none"}, "notes_on_the_results": {"notes": ["The remaining notes are on the crystal's structure and ground state.", "At its size, the gap in r²SCAN+rVV10 is typically 20 to 40% too narrow, by our tests, and can be under half the real one."]}, "run_times": {"this_property": ["r²SCAN+rVV10 single point with band energies (11 atoms, 48 k-points, bands at 31 k-points): 16 s on 4 vCPUs (Intel Xeon).", "r²SCAN+rVV10 single point with band energies, 3 runs (11 atoms, 48 k-points): from 23 s (bands at 130 k-points) to 28 s (bands at 320 k-points) on 16 vCPUs (Intel Xeon), summing to 75 s.", "BoltzTraP2, band interpolation and Boltzmann transport (11 atoms, 3 bands, 137 irreducible k-points): 3 s on 4 vCPUs (Intel Xeon).", "Together these used 21 vCPU-minutes."]}}